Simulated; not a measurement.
{"formula": "InSnSe2", "space_group": "R-3m", "property": "optical response and colour of a metal", "method": {"name": "r²SCAN+rVV10", "program": "dft", "known_error": "In our tests on 21 metals, its reflectance near 633 nm missed the measured one by 4 percentage points in the median, but by 19 to 28 in copper, TiN and AuAl₂, and in an earlier test by 38 in VN."}, "notes": ["The spectrum is that of independent particles, without local fields or spin–orbit coupling. The free electrons' damping isn't calculated, but taken as 0.1 eV. The transitions between bands are smeared by 0.1 eV, and their lifetimes, which would smooth peaks and dips, are left out.", "A reflectance is a flat surface's at normal incidence, and the colour is that of its mirror reflection in daylight. They and ε are means over polarisations. The film is free-standing and has that mean ε, and the sunlight is AM1.5G. The sphere is far smaller than the wavelength, and a value for a range is a mean over photon energy. The dip is the lowest clear local minimum from 390 to 750 nm, and its place is only rough.", "The lowest plasmon is taken as the first energy at which ε₁ rises through zero with an ε₂ under 2, or under 5 if that zero is sharp. The strongest peak of energy loss can lie far higher."], "values": {"unscreened_plasma_energy_of_free_electrons_eV": 4.99, "least_unscreened_plasma_energy_over_polarisations_eV": 4.93, "polarisation_of_plasmon_and_onset": "none, as they are those of the mean ε", "lowest_plasmon_eV": 7.25, "interband_onset_eV": 0.52, "reflectance_percent": {"450 nm": 56, "550 nm": 48, "633 nm": 47, "650 nm": 46}, "permittivity_at_633_nm": {"ε1": 14, "ε2": 18}, "dip_in_reflectance": {"wavelength_nm": 510, "reflectance_percent": 45}, "interband_ε2": {"0.5 eV": 0.75, "0.75 eV": 10, "1 eV": 19, "1.25 eV": 6.5, "1.5 eV": 5.6, "2 eV": 19, "3 eV": 25, "5 eV": 6.0}, "colour_CIELAB": {"L*": 75, "a*": 5, "b*": -7, "C*": 8}, "sunlight_absorbed_by_an_opaque_piece_percent": 49, "daylight_through_a_10_nm_film_percent": 23, "width_of_hyperbolic_range_eV": 0.0, "absorption_of_a_small_sphere_in_water_um2_per_um3": {"400 to 700 nm": 9.0, "700 to 1350 nm": 8.4}, "mean_interband_ε2_from_800_to_2500_nm": 9.5}, "structure": {"cell": {"a": 4.161, "c": 20.591}, "sites": [["In", "3a", 0, 0, 0], ["Sn", "3b", 0, 0, 0.5], ["Se", "6c", 0, 0, 0.2513]], "relaxed_in": "r²SCAN+rVV10", "starting_structure": "a calculated one from the Alexandria database"}, "ground_state": {"method": "r²SCAN+rVV10", "program": "dft", "energy_above_hull_meV_per_atom": 93, "magnetic_order": "none"}, "notes_on_the_results": {"notes": ["The free electrons' plasma energy is 4.99 eV (4.9 across c and 5.1 along c). The mean ε₁ first rises through zero at 1.32 eV, but with an ε₂ of 6.3 that is too damped to count as a plasmon. The lowest zero that is sharp, or has little loss, is the plasmon at 7.25 eV. By axis, the lowest plasmons are: 7.23 eV (a zero at 1.35 eV is too damped) across c and 7.28 eV (a zero at 1.28 eV is too damped) along c.", "Up to 8 eV, the mean ε₂ of the transitions between bands has local peaks of 23 at 0.9 eV, 30 at 2.8 eV and 5.5 at 7.6 eV. It first reaches 1 at 0.52 eV. A clear window, in which it stays under 1 just above the plasmon, is looked for only where the plasmon lies under 5 eV.", "At 633 nm, depending on the polarisation, it reflects 46% across c and 49% along c, a contrast of 3 points.", "Between 0.5 and 5 eV, a small sphere of it in water absorbs with its most prominent peak at 1.28 eV, where its cross-section for each volume is 18 μm² per μm³ and ε is −0.23 + 5.8i for the polarisation that absorbs most. By 5 eV that cross-section has risen further, to 88. The sphere's plasmon needs ε₁ near −3.5 and a small ε₂.", "From 7.51 eV to 7.58 eV, ε₁ is negative for one polarisation and positive for another, and that is the widest of several such stretches. But to count as hyperbolic it has to be larger in size than ε₂ in both, and no such range is 0.05 eV wide. Within that stretch it comes nearest at 7.54 eV, where ε is −0.50 + 5.8i across c and 0.39 + 4.8i along c."]}, "run_times": {"this_property": ["r²SCAN+rVV10 single point with independent-particle optics (4 atoms, 784 k-points, 60 bands, k·p interpolation between the k-points): 52 s on 4 vCPUs (Intel Xeon)."]}}